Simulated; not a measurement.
{"title": "On LiF(100), one Li atom takes 1 CH₃COO in exchange for the surface's halide", "sort": "ligand exchange", "process": "A model of a step in thermal atomic layer etching. Materials and reagents are varied systematically, so this pair needn't be a known or workable etch.", "surface": "LiF(100). The reacting atom is one of the top Li atoms, chosen for its low coordination. It starts with 5 F as neighbours, of which no F is terminal.", "notation": "Each energy is that of its equation's right side less the left, so it's negative where energy is released. What isn't in square brackets is a gas.", "series": [{"series": "On fluorides and fluorinated surfaces, a metal atom takes 1 CH₃COO in exchange for the surface's halide", "what_changes": "the surface", "here": "LiF(100)"}, {"series": "On LiF(100), one Li atom takes 1 of an anionic ligand in exchange for the surface's halide", "what_changes": "the ligand", "here": "CH₃COO"}, {"series": "On fluorides and fluorinated surfaces, a metal atom takes as many CH₃COO as its valence", "what_changes": "the surface", "here": "LiF(100)"}], "method": {"slab": "The slab was cut from the crystal, at r²SCAN+rVV10's lattice, as a stoichiometric and nonpolar one whose ending the learned potential PET-MAD chose. Both its sides were relaxed in r²SCAN+rVV10 before its lowest atoms were held. For this record DFT relaxed all but the 60 held atoms of the slab's 150 (Li₇₅F₇₅), in a periodic cell of 11.58 by 11.58 Å at 118° (1.18 nm²) that is 27.5 Å high.", "dft": "Plane-wave PAW DFT in our DFT code, with a cutoff of 570 eV (around which the plane waves fade out), the Γ point alone, Gaussian smearing of 0.02 eV and a dipole correction. Each gas is one molecule in a box, at the same cutoff. Structures were converged on r²SCAN+rVV10's own forces, to 0.03 eV/Å unless a doubt says otherwise, by our optimiser, in which a learned potential only chooses the next point. Each energy is then a single point with a search for lower electronic states, magnetic ones included. The values in HSE06-D3(BJ), rev-vdW-DF2, RPBE and ωB97M-V are such single points on r²SCAN+rVV10's structures, and not those methods' own minima or saddles. RPBE has no dispersion term, so can put a state that dispersion binds, as it does a large adsorbed molecule, far too high.", "search": "Each changed surface was searched with the potential PET-MAD-S 1.6, learned from r²SCAN without spin, with D3(BJ) added, in 144 to 480 relaxations from random starts, short hot dynamics, ligands placed anew and hops of anions. Only forms in which every ligand is whole and bonded to the reacting atom, and no other metal atom has moved by over 1.6 Å, were counted. Those counts include a deeper search, from new starts and with more moves of anions, for the surface without its Li atom and 1 F. The vacancy was also searched without the limit on moves, which gained 0.1 eV at most. Molecules' shapes and spins were searched with the learned potential OrbMol-v2. DFT relaxed the lowest one or few of each, and its own lowest is given. A lower form may exist.", "crystal": "The bulk crystal is LiF in the space group Fm-3m, relaxed in r²SCAN+rVV10, with a 9×9×9 mesh of k-points."}, "known_errors": ["This sort missed our check against the temperatures at which chlorosilanes and TiCl₄ begin to etch fluoride powders, which tests only an order. Over 17 cases, the energy of an atom's whole removal from one flat face in r²SCAN+rVV10 put 28 of 38 like pairs (74%) in the measured order, where the mark was 75% and chance gives 50%. Those cases rest on seven slabs, and no other ligand or sort of surface was tested.", "A search with twice the effort and another seed led DFT to a form of one of the changed surfaces over 0.1 eV lower in 11 of 46 repeated cases (by up to 1.33 eV). Those repeats were made without any deeper search. On halides, slabs with 1.5 to 2.1 times the atoms changed 12 cases' energies by 0.076 eV on average (2.1% of their mean size), and by at most 0.22. VASP, on the same structures and where it found the same total moments, changed 26 cases' energies by 0.035 eV on average (1.3% of their mean size), and by at most 0.18. A finer k-mesh changed 24 cases' energies by 0.007 eV on average (0.2% of their mean size), and by at most 0.08.", "With two or more ligands on the atom, one search alone can miss a far lower form. ", "Molecules and crystals passed our check of the changes between like cases, against measured or tabulated enthalpies, which include the vibrations that these energies lack. r²SCAN+rVV10's mean errors, with their shares of the enthalpies' mean size, were 0.17 eV (5%) for 19 sublimations of halides, 0.10 eV (9%) for 13 gaseous dimers and adducts, 0.31 eV (33%) for 9 gas reactions that each exchange two to four F for Cl (half of it from InF₃ alone) and 0.33 eV (35%) for 4 reactions that form gaseous acetylacetonates. In the first two groups its values mostly lie above the enthalpies. On r²SCAN+rVV10's structures the four shares were 4, 8, 50 and 52% in HSE06-D3(BJ); 11, 10, 39 and 46% in rev-vdW-DF2; 43, 42, 41 and 53% in RPBE; 4, 5, 35 and 24% in ωB97M-V.", "Energies are electronic ones, extrapolated to no smearing, with no zero-point, thermal or entropy terms and no spin–orbit coupling. They hold for this slab and coverage, and the slab's size wasn't varied for this case.", "These are differences between minima. No barrier was calculated, nor any decomposition of the ligands, and each gas is the one written molecule, though some would condense or form larger ones."], "values": [{"quantity": "energy to take up the last ligand from its acid", "definition": "[the starting surface] + CH₃COOH → [the surface with 1 CH₃COO on its Li atom and 1 F fewer] + HF", "eV": {"r²SCAN+rVV10": 0.58, "HSE06-D3(BJ)": 0.44, "rev-vdW-DF2": 0.62, "RPBE": 0.95, "ωB97M-V": 0.55}, "agreement": "The 4 methods with dispersion agree on the sign, and span 0.18 eV, or 31% of r²SCAN+rVV10's value. RPBE, without dispersion, has the same sign as r²SCAN+rVV10."}, {"quantity": "energy for the atom to leave with its ligands", "definition": "[the surface with 1 CH₃COO on its Li atom and 1 F fewer] → [the surface without its Li atom and 1 F] + Li(CH₃COO)", "eV": {"r²SCAN+rVV10": 3.21, "HSE06-D3(BJ)": 3.37, "rev-vdW-DF2": 2.85, "RPBE": 1.99, "ωB97M-V": 3.14}, "agreement": "The 4 methods with dispersion agree on the sign, and span 0.52 eV, or 16% of r²SCAN+rVV10's value. RPBE, without dispersion, has the same sign as r²SCAN+rVV10."}, {"quantity": "energy for the atom to leave as its plain halide", "definition": "[the starting surface] → [the surface without its Li atom and 1 F] + LiF", "eV": {"r²SCAN+rVV10": 4.18, "HSE06-D3(BJ)": 4.22, "rev-vdW-DF2": 3.79, "RPBE": 3.25, "ωB97M-V": 4.07}, "agreement": "The 4 methods with dispersion agree on the sign, and span 0.43 eV, or 10% of r²SCAN+rVV10's value. RPBE, without dispersion, has the same sign as r²SCAN+rVV10."}, {"quantity": "energy of the whole removal from this site", "definition": "[the starting surface] + CH₃COOH → [the surface without its Li atom and 1 F] + Li(CH₃COO) + HF", "eV": {"r²SCAN+rVV10": 3.79, "HSE06-D3(BJ)": 3.81, "rev-vdW-DF2": 3.47, "RPBE": 2.94, "ωB97M-V": 3.69}, "agreement": "The 4 methods with dispersion agree on the sign, and span 0.34 eV, or 9% of r²SCAN+rVV10's value. RPBE, without dispersion, has the same sign as r²SCAN+rVV10."}, {"quantity": "energy of the whole removal from the bulk crystal", "definition": "[one Li atom's share of the bulk crystal] + CH₃COOH → Li(CH₃COO) + HF", "eV": {"r²SCAN+rVV10": 2.63, "HSE06-D3(BJ)": 2.71, "rev-vdW-DF2": 2.41, "RPBE": 2.03, "ωB97M-V": 2.56}, "agreement": "The 4 methods with dispersion agree on the sign, and span 0.30 eV, or 11% of r²SCAN+rVV10's value. RPBE, without dispersion, has the same sign as r²SCAN+rVV10."}], "states": {"about": "All of these are r²SCAN+rVV10's, unless a key names another method. An atom's number is its place in the cell, and a bonded neighbour is any atom within about 1.3 times the sum of the covalent radii. A slab's gap and edges are those of the whole thin slab at its k-points, surface states and underside included, so they aren't the material's own. Where a molecule has no bound empty level, its LUMO is a state of its box. The dipole is the whole cell's, and is positive where its positive end is on top. Numbers differ from state to state. Positions are those of the reacting atom, its ligands and their bonded neighbours, or of the atoms around a vacancy, with the vacuum along +z.", "each": [{"state": "the starting surface", "formula": "Li₇₅F₇₅", "bonded_neighbours_Å": {"Li52": "F110 1.95, F129 1.99, F124 1.99, F122 1.99, F123 1.99"}, "bonds_that_tie_it_to_the_surface_Å": {"Li52": [1.95, 1.99, 1.99, 1.99, 1.99]}, "bader_charges_e": {"Li52": 0.92}, "gap_eV": {"r²SCAN+rVV10": 7.77, "HSE06-D3(BJ)": 8.75}, "band_edges_from_the_vacuum_eV": {"r²SCAN+rVV10": {"highest_filled": -8.18, "lowest_empty": -0.41}, "HSE06-D3(BJ)": {"highest_filled": -9.27, "lowest_empty": -0.53}}, "dipole_e_Å": -0.02, "positions_Å": "Li52 5.80 5.79 13.93; F110 5.79 5.79 11.98; F122 6.81 7.50 13.99; F123 4.77 4.09 13.99; F124 7.50 4.77 13.99; F129 4.09 6.81 13.99"}, {"state": "the surface with 1 CH₃COO on its Li atom and 1 F fewer", "formula": "Li₇₅C₂H₃O₂F₇₄", "other_starts_relaxed_by_dft_lie_higher_by_eV": [0.0], "bonded_neighbours_Å": {"Li52": "F128 1.92, F110 1.92, F122 1.99, F123 2.02, O150 2.13"}, "bonds_that_tie_it_to_the_surface_Å": {"Li52": [1.92, 1.92, 1.99, 2.02]}, "ligands'_bonds_to_metal_atoms_Å": ["CH₃COO: O150–Li46 2.13, O150–Li51 2.46, O150–Li52 2.13, O150–Li53 2.01, O150–Li74 2.24, C151–Li74 2.42, O153–Li74 2.02"], "rise_from_its_starting_place_Å": -0.01, "bader_charges_e": {"Li52": 0.91, "O150": -1.39, "O153": -1.27, "sum over the ligands": -0.91}, "gap_eV": {"r²SCAN+rVV10": 5.86, "HSE06-D3(BJ)": 6.7}, "band_edges_from_the_vacuum_eV": {"r²SCAN+rVV10": {"highest_filled": -6.53, "lowest_empty": -0.68}, "HSE06-D3(BJ)": {"highest_filled": -7.48, "lowest_empty": -0.78}}, "dipole_e_Å": -0.19, "positions_Å": "Li46 9.27 3.71 13.92; Li51 7.51 4.79 11.94; Li52 5.72 5.84 13.92; Li53 6.44 3.00 13.94; Li74 8.59 6.59 14.18; F110 5.81 5.77 12.00; F122 6.78 7.52 13.96; F123 4.73 4.08 13.99; F128 4.07 6.82 13.98; O150 7.44 4.68 14.40; C151 7.60 4.96 15.67; C152 7.01 3.96 16.64; O153 8.20 5.96 16.05; H154 7.44 2.98 16.47; H155 7.18 4.27 17.67; H156 5.93 3.88 16.46"}, {"state": "CH₃COOH", "formula": "C₂H₄O₂", "bonded_neighbours_Å": {"H1": "O2 0.97"}, "bader_charges_e": {"H1": 0.59, "O5": -1.23}}, {"state": "HF", "formula": "HF", "bonded_neighbours_Å": {"H1": "F2 0.92"}, "bader_charges_e": {"H1": 0.72, "F2": -0.72}}, {"state": "the surface without its Li atom and 1 F", "formula": "Li₇₄F₇₄", "other_starts_relaxed_by_dft_lie_higher_by_eV": [0.29, 0.37], "bonded_neighbours_Å": {"F109": "Li59 1.89, Li22 1.92, Li50 1.93, Li53 1.93, Li51 1.97", "F123": "Li46 1.85, Li73 1.90, Li52 1.90, Li51 1.93", "F121": "Li57 1.85, Li74 1.89, Li73 1.93, Li50 1.95", "F122": "Li61 1.85, Li55 1.89, Li52 1.93, Li53 1.96", "Li59": "F92 1.85, F109 1.89, F112 1.97, F111 1.97, F113 2.01", "Li57": "F130 1.83, F121 1.85, F111 1.93, F126 1.95", "Li61": "F129 1.83, F122 1.85, F112 1.93, F127 1.94", "Li60": "F132 1.81, F127 1.90, F126 1.90, F113 1.91"}, "gap_eV": {"r²SCAN+rVV10": 7.39, "HSE06-D3(BJ)": 8.46}, "dipole_e_Å": -0.04, "positions_Å": "Li57 5.30 8.70 13.92; Li59 4.14 6.78 11.80; Li60 2.19 7.95 13.91; Li61 3.00 4.86 13.92; F109 5.76 5.81 11.91; F121 6.83 7.66 14.01; F122 4.63 3.99 14.01; F123 7.63 4.69 14.00"}, {"state": "Li(CH₃COO)", "formula": "LiC₂H₃O₂", "bonded_neighbours_Å": {"Li1": "O5 1.84, O2 1.84, C3 2.09"}, "bader_charges_e": {"Li1": 0.93, "O2": -1.33, "O5": -1.34}, "homo_lumo_gap_eV": {"r²SCAN+rVV10": 5.51, "HSE06-D3(BJ)": 6.09}, "positions_Å": "Li1 9.31 7.67 9.97; O2 8.90 6.82 8.38; C3 8.42 7.96 8.09; C4 7.76 8.16 6.75; O5 8.48 8.93 8.91; H6 7.93 9.18 6.39; H7 6.68 8.04 6.88; H8 8.11 7.43 6.03"}, {"state": "LiF", "formula": "LiF", "bonded_neighbours_Å": {"Li1": "F2 1.57"}, "bader_charges_e": {"Li1": 0.93, "F2": -0.93}}]}, "run_times": ["r²SCAN+rVV10 relaxation in our DFT code, with the learned potential PET-MAD choosing the steps, 9 runs (148 to 156 atoms): 31 to 164 s each on 16 vCPUs (AMD EPYC).", "r²SCAN+rVV10 single point in our DFT code, with a search for lower electronic states, 9 runs (148 to 156 atoms): 37 to 130 s each on 16 vCPUs (AMD EPYC, AMD EPYC 9755).", "search for low forms with the learned potential PET-MAD and D3(BJ), 5 runs (148 to 156 atoms): 1,708 to 4,570 s each on 16 vCPUs (AMD EPYC).", "search for low forms with the learned potential PET-MAD and D3(BJ) (150 atoms): 2,398 s on 32 vCPUs (AMD EPYC).", "rev-vdW-DF2 single point in our DFT code, with a search for lower electronic states, 4 runs (148 to 156 atoms): 28 to 61 s each on 16 vCPUs (AMD EPYC, Intel Xeon).", "RPBE single point in our DFT code, with a search for lower electronic states, 4 runs (148 to 156 atoms): 17 to 50 s each on 16 vCPUs (AMD EPYC, Intel Xeon).", "HSE06-D3(BJ) single point in our DFT code, with a search for lower electronic states, 3 runs (148 to 150 atoms): 11 to 21 s each on one H200.", "ωB97M-V single point in our DFT code, with a search for lower electronic states, 3 runs (148 to 150 atoms): 18 to 25 s each on one H200.", "HSE06-D3(BJ) single point in our DFT code, with a search for lower electronic states (156 atoms): 14 s on one H100.", "ωB97M-V single point in our DFT code, with a search for lower electronic states (156 atoms): 25 s on one H100.", "search for a molecule's low forms with the learned potential OrbMol-v2, 4 runs (2 to 8 atoms): 13 to 16 s each on 8 vCPUs (AMD EPYC, Intel Xeon).", "r²SCAN+rVV10 relaxation of a molecule in our DFT code, with the learned potential OrbMol-v2 choosing the steps, 4 runs (2 to 8 atoms): 12 to 30 s each on 16 vCPUs (AMD EPYC, Intel Xeon).", "r²SCAN+rVV10 single point of a molecule in our DFT code, with a search for lower electronic states, 4 runs (2 to 8 atoms): 32 to 59 s each on 8 vCPUs (AMD EPYC, Intel Xeon).", "rev-vdW-DF2 single point of a molecule in our DFT code, with a search for lower electronic states, 4 runs (2 to 8 atoms): 18 to 49 s each on 8 vCPUs (AMD EPYC, Intel Xeon).", "RPBE single point of a molecule in our DFT code, with a search for lower electronic states, 4 runs (2 to 8 atoms): 9 to 90 s each on 8 vCPUs (AMD EPYC, Intel Xeon).", "HSE06-D3(BJ) single point of a molecule in our DFT code, with a search for lower electronic states, 4 runs (2 to 8 atoms): 18 to 54 s each on 8 vCPUs (AMD EPYC, Intel Xeon).", "ωB97M-V single point of a molecule in our DFT code, with a search for lower electronic states, 3 runs (2 to 8 atoms): 49 to 117 s each on 8 vCPUs (AMD EPYC).", "a run of our DFT code that needed more memory (8 atoms): 121 s on 8 vCPUs (Intel Xeon).", "ωB97M-V single point of a molecule in our DFT code, with a search for lower electronic states (8 atoms): 15 s on one H100.", "r²SCAN+rVV10 single point of the bulk crystal in our DFT code, with a search for lower electronic states (2 atoms): 3 s on 16 vCPUs (AMD EPYC).", "rev-vdW-DF2 single point of the bulk crystal in our DFT code, with a search for lower electronic states (2 atoms): 4 s on 16 vCPUs (AMD EPYC).", "RPBE single point of the bulk crystal in our DFT code, with a search for lower electronic states (2 atoms): 3 s on 16 vCPUs (AMD EPYC).", "HSE06-D3(BJ) single point of the bulk crystal in our DFT code, with a search for lower electronic states (2 atoms): 16 s on 16 vCPUs (AMD EPYC).", "ωB97M-V single point of the bulk crystal in our DFT code, with a search for lower electronic states (2 atoms): 17 s on one H200."]}